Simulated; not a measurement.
{"material": "amorphous SiO₂/largely crystalline HfO₂ with an oxide layer of 50% Be and 50% Ge", "family": "dipole layers between amorphous silica and largely crystalline hafnia", "design": {"dopant": "Be", "codopant": "Ge", "share": 50}, "added_cations_1e14_per_cm2": {"Be": 3.63, "Ge": 3.63}, "method": "Learned potentials made this structure. NEP89 quenched the two films, and PET-MAD relaxed them, and then, with every mass set to 25 u, melted the middle of the stack at 5000 K, held it at 3200 K for 4.5 ps, cooled it to 1400 K in 9 ps and then to 100 K, and relaxed it. r²SCAN at 500 eV (PAW, Γ point, dipole correction) then relaxed it for up to 12 steps, towards 0.12 eV/Å. Atoms tagged 0 stayed where the potentials put them, and those tagged 2 moved as one body. The undoped stacks' and crystalline oxides' values were calculated beforehand in the DFT code, with the same PAW files. A threshold shift is the vacuum step of a blank, which is the same stack with a layer of HfO₂, less this stack's.", "check_against_measurements": "This method missed its check: for six elements, differences between mean shifts were 0.32 V off, where 0.25 was allowed and predicting no change gives 0.44. That supports a large change's direction, and not its size. The other quantities are unchecked. No measured shift was compared for Be. No measured shift was compared for Ge.", "limits": "There is no silicon channel, gate metal or fixed charge, and the layer was put at the interface by hand. The potentials have no explicit long-range electrostatics. PET-MAD's energies favour large dipoles more than r²SCAN's do, so it probably exaggerates differences between layers. The slab's free faces can set its gap. The melt's height is fixed by an assumed volume for each oxide, which the added thickness mostly repeats.", "note": "This is one small glass. Its step scatters from glass to glass by 0.6 to 1.2 V, depending on the layer, so only the mean of many is a prediction. A state's shares are as the DFT code divides it among the atoms, and another division would give other shares.", "zero_of_the_shifts": "The blank only adds HfO₂ to HfO₂, which should shift nothing, yet its vacuum step lies 0.26 ± 0.05 V from that of the stack with no layer, for an unknown cause. So the zero of these shifts is unsure by about that much, and those from the blank were mostly more negative than the measured ones.", "threshold_shift_of_all_cells_V": {"mean": 0.158, "standard_error": 0.072, "cells": 126, "mean_from_the_stack_with_no_layer": 0.423}, "r2SCAN": {"vacuum_step_hafnia_less_silica_eV": -1.069, "slab_gap_eV": 3.97, "highest_filled_state_shares": {"Si": 0.02, "O": 0.93, "Hf": 0.04, "Be": 0.0, "Ge": 0.0}, "lowest_empty_state_shares": {"Si": 0.0, "O": 0.46, "Hf": 0.47, "Be": 0.01, "Ge": 0.05}, "threshold_shift_V": -0.324, "largest_force_left_eV_per_angstrom": 0.099, "dopants": {"Be": {"effective_coordination_number": 3.46, "oxygen_bond_angstrom": 1.617, "share_of_its_oxygens_on_Si": 0.43, "share_of_its_oxygens_on_Hf": 0.64}, "Ge": {"effective_coordination_number": 4.08, "oxygen_bond_angstrom": 1.769, "share_of_its_oxygens_on_Si": 0.0, "share_of_its_oxygens_on_Hf": 0.93}}, "Si_O_Si_bridges": 46, "oxygens_on_one_Si": 5, "O_O_bonds": 0}, "structure_from_the_learned_potentials": {"cell_angstrom": [10.5, 10.5, 28.0], "elements": "Si O O O O O O O O O Si Si O Si O O O O O Si O O Si Si Si O O Si O O O O O Si Si Si Si O O O Si O Si O O Si O Si O O O O O O O Si Si O O Si O Si Si O O Si O O O O O Si Hf Hf O Hf Hf O O O Hf O Hf O O O O O O O O O O O Hf Hf O O O O O O O O O O O Hf O O O Hf O Hf Hf O Hf O O Hf O Hf Hf O O Hf O O Hf O O Hf Hf O Hf O O O Hf O Hf O O Hf Be O O O Be O O O Ge Ge O O O Be Ge Be Ge O O O", "tags": "01001000000011111010000110011010001111010101011010101011001001100001111011121212221222222221112211222112122112121211121212221112211121211112122111111111111111111111", "positions_angstrom": [[1.001, 0.464, 6.121], [2.5, 8.64, 12.275], [0.733, 9.462, 5.494], [10.414, 1.648, 5.78], [1.521, 5.817, 14.566], [9.079, 9.995, 8.458], [3.467, 5.588, 7.333], [7.79, 6.24, 5.133], [2.524, 7.428, 5.508], [0.857, 7.606, 7.446], [3.625, 1.691, 6.585], [9.263, 5.832, 5.716], [0.555, 0.042, 12.234], [3.916, 8.302, 13.065], [4.529, 1.701, 12.883], [9.647, 2.206, 12.023], [7.768, 6.562, 11.909], [1.061, 4.887, 7.683], [2.425, 1.269, 11.175], [0.24, 6.236, 8.076], [2.949, 3.075, 7.071], [9.174, 3.035, 7.813], [0.988, 7.881, 5.844], [8.187, 5.156, 11.283], [2.352, 4.182, 11.087], [4.939, 6.402, 5.185], [7.831, 2.153, 5.755], [0.723, 1.499, 11.398], [0.139, 6.423, 9.668], [4.55, 7.909, 7.265], [4.821, 1.631, 10.166], [6.599, 3.22, 7.813], [0.977, 0.293, 7.727], [2.572, 4.368, 7.946], [8.039, 2.309, 11.609], [0.107, 10.402, 9.026], [0.398, 6.296, 11.248], [7.17, 9.035, 10.303], [10.41, 6.859, 5.123], [4.994, 7.915, 11.9], [3.802, 6.824, 6.3], [7.883, 2.276, 9.988], [9.294, 2.764, 6.189], [7.638, 3.85, 12.069], [5.089, 1.95, 5.917], [5.632, 8.427, 10.52], [2.607, 4.078, 9.509], [7.906, 3.385, 8.79], [1.14, 3.222, 11.67], [3.947, 0.714, 7.818], [4.452, 9.538, 13.92], [9.305, 6.053, 7.34], [0.11, 1.257, 9.908], [6.349, 5.993, 7.295], [1.893, 5.682, 11.511], [3.866, 1.94, 11.427], [7.565, 9.588, 8.789], [6.233, 4.165, 5.358], [0.837, 9.278, 10.002], [6.339, 5.727, 5.688], [6.504, 0.295, 8.563], [4.96, 0.437, 9.062], [1.073, 9.12, 11.64], [2.498, 0.951, 5.673], [7.126, 8.416, 7.77], [6.422, 2.822, 6.226], [9.533, 4.225, 5.463], [8.045, 4.804, 9.672], [5.606, 7.115, 9.558], [3.745, 3.599, 11.64], [4.63, 9.559, 9.872], [5.906, 7.376, 8.0], [3.54, 0.102, 17.16], [5.199, 7.014, 15.889], [5.593, 3.279, 17.225], [8.795, 7.112, 22.448], [5.027, 8.35, 18.819], [1.791, 8.367, 20.864], [3.679, 9.836, 19.124], [1.794, 0.392, 21.058], [3.544, 9.779, 21.347], [5.294, 8.367, 20.866], [3.707, 3.194, 16.182], [0.047, 5.963, 22.872], [3.544, 3.156, 22.819], [8.794, 5.64, 21.062], [0.044, 8.402, 22.82], [5.292, 3.116, 20.862], [7.04, 3.155, 22.818], [7.043, 8.405, 22.823], [3.545, 0.716, 22.872], [9.166, 9.815, 17.13], [3.471, 4.353, 19.179], [10.239, 6.98, 19.168], [3.544, 4.527, 21.347], [0.044, 9.777, 21.35], [7.324, 0.507, 15.321], [8.382, 6.991, 17.44], [0.045, 3.154, 22.817], [7.043, 0.715, 22.877], [1.794, 3.117, 20.862], [6.972, 9.221, 19.15], [0.174, 4.329, 19.229], [3.545, 5.965, 22.875], [4.214, 5.326, 16.555], [8.793, 8.367, 20.866], [5.296, 0.391, 21.058], [8.772, 8.487, 18.699], [3.985, 1.291, 15.627], [5.293, 5.641, 21.059], [5.82, 6.785, 17.868], [7.044, 9.778, 21.352], [9.447, 9.249, 14.272], [1.796, 7.112, 22.446], [5.24, 4.925, 18.401], [1.7, 9.861, 17.185], [6.009, 0.41, 13.783], [8.793, 0.391, 21.063], [9.264, 6.643, 14.887], [5.295, 1.862, 22.446], [8.353, 2.97, 16.407], [8.794, 1.863, 22.447], [5.293, 7.112, 22.448], [7.042, 5.966, 22.872], [3.244, 1.881, 18.035], [8.144, 7.91, 13.461], [3.911, 6.961, 14.132], [0.045, 0.715, 22.873], [1.795, 1.864, 22.445], [3.352, 7.177, 18.878], [0.077, 9.581, 19.125], [1.554, 7.92, 18.669], [7.042, 4.528, 21.347], [0.301, 1.791, 18.273], [0.045, 4.528, 21.347], [7.135, 1.283, 12.37], [7.197, 4.793, 19.131], [9.847, 5.108, 11.741], [9.111, 5.365, 18.542], [1.797, 5.642, 21.056], [1.803, 3.106, 18.771], [3.54, 8.406, 22.817], [8.793, 3.116, 20.864], [10.314, 3.104, 15.924], [7.981, 6.552, 15.896], [1.762, 3.494, 16.67], [5.938, 2.884, 14.567], [6.963, 9.335, 13.058], [2.991, 5.556, 14.355], [10.332, 3.576, 14.122], [1.039, 7.354, 16.846], [6.89, 5.326, 15.878], [8.931, 10.417, 15.395], [6.824, 3.572, 15.909], [0.137, 7.74, 11.966], [3.588, 4.051, 14.309], [6.956, 7.592, 15.1], [4.667, 3.115, 13.65], [0.201, 0.216, 17.593], [10.314, 3.611, 12.6], [0.315, 6.303, 15.666], [10.055, 5.015, 16.729], [10.324, 0.99, 15.814], [4.673, 8.855, 16.796]]}, "structure_after_r2SCAN": {"cell_angstrom": [10.5, 10.5, 28.0], "elements": "Si O O O O O O O O O Si Si O Si O O O O O Si O O Si Si Si O O Si O O O O O Si Si Si Si O O O Si O Si O O Si O Si O O O O O O O Si Si O O Si O Si Si O O Si O O O O O Si Hf Hf O Hf Hf O O O Hf O Hf O O O O O O O O O O O Hf Hf O O O O O O O O O O O Hf O O O Hf O Hf Hf O Hf O O Hf O Hf Hf O O Hf O O Hf O O Hf Hf O Hf O O O Hf O Hf O O Hf Be O O O Be O O O Ge Ge O O O Be Ge Be Ge O O O", "tags": "01001000000011111010000110011010001111010101011010101011001001100001111011121212221222222221112211222112122112121211121212221112211121211112122111111111111111111111", "positions_angstrom": [[1.001, 0.464, 6.121], [2.448, 8.641, 12.153], [0.733, 9.462, 5.494], [10.414, 1.648, 5.78], [1.321, 5.994, 14.293], [9.079, 9.995, 8.458], [3.467, 5.588, 7.333], [7.79, 6.24, 5.133], [2.524, 7.428, 5.508], [0.857, 7.606, 7.446], [3.625, 1.691, 6.585], [9.263, 5.832, 5.716], [0.572, 0.11, 12.186], [3.821, 8.287, 12.984], [4.362, 1.704, 12.788], [9.607, 2.251, 11.98], [7.706, 6.625, 11.791], [1.061, 4.887, 7.683], [2.362, 1.351, 10.989], [0.24, 6.236, 8.076], [2.949, 3.075, 7.071], [9.174, 3.035, 7.813], [0.988, 7.881, 5.844], [8.159, 5.205, 11.235], [2.338, 4.231, 11.075], [4.939, 6.402, 5.185], [7.831, 2.153, 5.755], [0.666, 1.557, 11.329], [0.14, 6.443, 9.66], [4.55, 7.909, 7.265], [4.819, 1.688, 10.096], [6.599, 3.22, 7.813], [0.977, 0.293, 7.727], [2.572, 4.368, 7.946], [7.976, 2.36, 11.624], [0.082, 10.43, 9.005], [0.375, 6.343, 11.247], [7.176, 9.031, 10.3], [10.41, 6.859, 5.123], [4.931, 7.869, 11.862], [3.802, 6.824, 6.3], [7.831, 2.294, 9.999], [9.294, 2.764, 6.189], [7.615, 3.92, 12.049], [5.089, 1.95, 5.917], [5.628, 8.437, 10.53], [2.645, 4.107, 9.51], [7.906, 3.385, 8.79], [1.108, 3.269, 11.608], [3.947, 0.714, 7.818], [4.282, 9.533, 13.855], [9.305, 6.053, 7.34], [0.028, 1.295, 9.858], [6.349, 5.993, 7.295], [1.877, 5.724, 11.501], [3.806, 1.956, 11.306], [7.565, 9.588, 8.789], [6.233, 4.165, 5.358], [0.805, 9.314, 9.966], [6.339, 5.727, 5.688], [6.504, 0.295, 8.563], [4.965, 0.446, 9.05], [1.021, 9.163, 11.592], [2.498, 0.951, 5.673], [7.126, 8.416, 7.77], [6.422, 2.822, 6.226], [9.533, 4.225, 5.463], [8.048, 4.816, 9.634], [5.598, 7.134, 9.554], [3.755, 3.638, 11.621], [4.638, 9.598, 9.909], [5.906, 7.376, 8.0], [3.49, 0.135, 16.947], [5.092, 7.007, 15.738], [5.566, 3.271, 17.043], [8.715, 7.224, 22.222], [4.941, 8.407, 18.609], [1.711, 8.478, 20.637], [3.638, 9.954, 18.903], [1.714, 0.503, 20.832], [3.464, 9.89, 21.121], [5.214, 8.478, 20.639], [3.684, 3.22, 15.936], [-0.033, 6.074, 22.645], [3.464, 3.267, 22.592], [8.714, 5.751, 20.836], [-0.036, 8.514, 22.594], [5.212, 3.227, 20.636], [6.96, 3.266, 22.591], [6.963, 8.516, 22.597], [3.465, 0.827, 22.646], [9.076, 9.899, 16.906], [3.396, 4.417, 18.97], [10.145, 7.103, 18.958], [3.464, 4.639, 21.121], [-0.036, 9.888, 21.124], [7.15, 0.594, 15.257], [8.247, 7.098, 17.264], [-0.035, 3.265, 22.59], [6.963, 0.826, 22.65], [1.714, 3.228, 20.636], [6.872, 9.317, 18.929], [0.108, 4.433, 18.992], [3.465, 6.076, 22.648], [4.162, 5.266, 16.366], [8.713, 8.478, 20.639], [5.216, 0.502, 20.832], [8.668, 8.609, 18.479], [4.151, 1.264, 15.44], [5.213, 5.753, 20.832], [5.676, 6.787, 17.727], [6.964, 9.889, 21.126], [9.25, 9.403, 14.043], [1.716, 7.223, 22.219], [5.198, 4.898, 18.218], [1.623, 9.953, 16.96], [5.78, 0.49, 13.77], [8.713, 0.502, 20.836], [9.104, 6.78, 14.714], [5.215, 1.974, 22.219], [8.256, 3.04, 16.088], [8.714, 1.974, 22.221], [5.214, 7.224, 22.222], [6.962, 6.077, 22.646], [3.132, 1.956, 17.716], [7.961, 8.042, 13.308], [3.778, 6.942, 14.016], [-0.035, 0.826, 22.646], [1.715, 1.975, 22.219], [3.221, 7.303, 18.661], [-0.013, 9.717, 18.9], [1.443, 8.04, 18.44], [6.963, 4.64, 21.121], [0.22, 1.908, 17.983], [-0.035, 4.639, 21.12], [7.048, 1.404, 12.442], [7.139, 4.855, 18.932], [9.813, 5.16, 11.714], [9.035, 5.485, 18.349], [1.717, 5.753, 20.829], [1.739, 3.222, 18.53], [3.46, 8.517, 22.591], [8.713, 3.228, 20.637], [10.254, 3.181, 15.799], [7.849, 6.661, 15.724], [1.713, 3.636, 16.463], [5.662, 3.157, 14.382], [6.724, 9.44, 12.942], [2.772, 5.605, 14.168], [10.342, 3.656, 14.016], [0.913, 7.45, 16.628], [6.788, 5.42, 15.736], [8.776, 10.552, 15.208], [6.716, 3.666, 15.686], [0.077, 7.797, 11.921], [3.299, 4.102, 14.105], [6.8, 7.674, 14.938], [4.419, 3.289, 13.34], [0.116, 0.307, 17.344], [10.277, 3.67, 12.516], [0.157, 6.412, 15.458], [9.926, 5.118, 16.528], [10.224, 1.063, 15.58], [4.585, 8.867, 16.602]]}, "run_times": ["melt and quench of 2 cells with the learned potential PET-MAD, 64 runs (164 atoms): 3,076 to 6,267 s each on 4 vCPUs (AMD EPYC).", "r²SCAN relaxation, 128 runs (164 atoms): 103 to 547 s each on 16 vCPUs (AMD EPYC, Intel Xeon).", "HSE06 single point, 4 runs (164 atoms): 415 to 1,285 s each on 16 vCPUs (AMD EPYC, Intel Xeon)."]}